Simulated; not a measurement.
{"formula": "Mg7Si4O14(OH)2", "space_group": "C2", "property": "a first look at the mean thermal expansion and, from orthorhombic up, each axis's", "method": {"name": "quasi-harmonic phonons in a learned potential, starting from the crystal as relaxed in r²SCAN", "program": "the learned potential PET-OMAD", "settings": {"potential": "PET-OMAD"}, "run_in": "PET-OMAD", "by_quantity": ["bulk modulus: PET-OMAD, Reuss's bound at 300 K, on a structure that the potential relaxed and DFT didn't", "Grüneisen parameter: PET-OMAD, quasi-harmonic to first order, on a structure that the potential relaxed and DFT didn't, at 300 K", "heat capacity: PET-OMAD, quasi-harmonic to first order, at constant pressure, on a structure that the potential relaxed and DFT didn't, at 300 K", "linear thermal expansion: PET-OMAD, quasi-harmonic to first order, on a structure that the potential relaxed and DFT didn't, at 300 K; a mean over directions", "mean linear thermal expansion: PET-OMAD, quasi-harmonic to first order, on a structure that the potential relaxed and DFT didn't; a mean over directions"], "in_general": "The potential, not DFT, relaxes the crystal, whose phonons are calculated with it pulled and pushed. Grüneisen's relation gives the expansion, at the volume of 0 K. A potential's phonons can change erratically with strain. Which axis expands most is often wrong. The potential gives the forces and stresses. Our own scripts relax the crystal and take its compliance and force constants by finite differences, phonopy interpolates those, and the scripts sum over the modes.", "caveats": ["This first-order formula was chosen here over the full quasi-harmonic one because it matched measured expansions better, and this crystal may have been among those compared.", "Real hydrous wadsleyite has its Mg vacancies mostly on one site, at random, with H on the O beside them. This is an ordered model of it."]}, "structure": {"cell": {"a": 10.192, "b": 11.598, "c": 5.668, "beta": 126.4}, "sites": [["Mg", "2a", 0, 0, 0], ["Mg", "2a", 0, 0.269, 0], ["Mg", "2b", 0, -0.0079, 0.5], ["Mg", "4c", 0.2211, 0.6344, 0.98], ["Mg", "4c", 0.2279, 0.3785, -0.0504], ["H", "4c", 0.0669, 0.1689, 0.4108], ["Si", "4c", 0.1371, 0.5054, 0.382], ["Si", "4c", 0.1341, 0.7612, 0.3888], ["O", "4c", 0.0106, 0.4004, 0.2515], ["O", "4c", 0.0044, 0.869, 0.2533], ["O", "4c", 0.0184, 0.1287, 0.7683], ["O", "4c", 0.0346, 0.6329, 0.2873], ["O", "4c", 0.2489, 0.5073, 0.2595], ["O", "4c", 0.2511, 0.509, 0.7432], ["O", "4c", 0.2414, 0.7544, 0.2642], ["O", "4c", 0.2475, 0.7599, 0.7493]], "relaxed_in": "r²SCAN", "starting_structure": "a guess, made by putting two H in place of one Mg in eight in wadsleyite from the Crystallography Open Database"}, "values": {"mean_linear_thermal_expansion_at_300_K_by_a_learned_potential_in_10⁻⁶/K": 9.3, "mean_linear_thermal_expansion_from_300_to_1000_K_by_a_learned_potential_in_10⁻⁶/K": 11.7, "mean_Grüneisen_parameter_at_300_K_by_a_learned_potential": 1.28, "thermal_pressure_coefficient_at_300_K_by_a_learned_potential_in_MPa/K": 3.66, "Reuss_bulk_modulus_at_300_K_by_a_learned_potential_in_GPa": "128.9 (and 138.1 at 0 K without vibrations)", "heat_capacity_at_constant_pressure_at_300_K_by_a_learned_potential_in_J/(K·mol_of_atoms)": 16.4, "thermal_expansion_along_a_at_300_K_by_a_learned_potential_in_10⁻⁶/K": null, "thermal_expansion_along_b_at_300_K_by_a_learned_potential_in_10⁻⁶/K": null, "thermal_expansion_along_c_at_300_K_by_a_learned_potential_in_10⁻⁶/K": null}, "notes_on_the_results": {"notes": ["Thermal expansion, quasi-harmonic to first order, in the learned potential PET-OMAD, which learned PBEsol. The potential itself relaxed the crystal, to 9.34 Å³ per atom, and every value here is for that structure, which DFT didn't relax. The phonons are on a dense mesh, with the crystal pulled and pushed a little. This tool gives the axes only where the symmetry is clearly orthorhombic or higher. It leaves out electrons, spins, defects, melting and other changes of phase, and any anharmonicity beyond the modes' shift with strain.", "At 300 K the mean linear coefficient is 9.3 × 10⁻⁶/K. The mean coefficient is 2.6 at 100 K, 6.9 at 200 K, 10.6 at 400 K, 11.4 at 500 K, 12.2 at 700 K, 12.6 at 1000 K and 12.8 at 1300 K, and averages 11.7 from 300 to 1000 K. The modes and the stiffness are kept as at 0 K, so a real crystal's coefficient usually rises further when hot.", "At 300 K the coefficient is the mean Grüneisen parameter, 1.28, times the heat capacity, 2.86 J/(K cm³), over three times the bulk modulus, 131.5 GPa by Reuss's bound, all at the volume that zero-point motion gives at 0 K. The first two multiply to the thermal pressure coefficient, by which the pressure rises at fixed volume: 3.66 MPa/K.", "The lowest third of the modes, at 243 cm⁻¹ on average and with 47% of their kinetic energy on O, have a Grüneisen parameter of 1.32, and add 4.3 × 10⁻⁶/K to the mean coefficient. For the middle third (415 cm⁻¹, 62% on O) those are 1.41 and 3.8, and for the highest (950 cm⁻¹, 56% on O) 0.90 and 1.1.", "Zero-point motion changes the static crystal's volume by +1.10%, and warming to 300 K by a further +0.42%. That takes the bulk modulus from the static crystal's 138.1 GPa to 128.9. The heat capacity at 300 K is 16.3 J/(K·mol of atoms) at constant volume, and 16.4 at constant pressure."]}, "run_times": {"this_calculation": ["The learned potential PET-OMAD, relaxation (29 atoms): 23 s on 4 vCPUs (AMD EPYC).", "The learned potential PET-OMAD, relaxation, and quasi-harmonic phonons in supercells (29-atom unit cell): 7.0 min on 4 vCPUs (AMD EPYC).", "Together these used 29 vCPU-minutes."]}}